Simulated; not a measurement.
{"material": "amorphous Ga₀.₈Al₀.₂O₀.₉₁N₀.₃₉ on 4H-SiC", "family": "amorphous insulators on GaN and silicon carbide", "design": {"channel": "4H-SiC", "host": "Ga", "guest": "Al", "share": 0.2, "nitrogen": 0.3}, "what": "one periodic stack of amorphous Ga₀.₈Al₀.₂O₀.₉₁N₀.₃₉ and 4H-SiC(0001), with two interfaces", "formula": "Al11Ga44C120H24N25O57Si120", "method": "Quenched from the melt with the learned potential PET-MAD, and partly relaxed in r²SCAN with the channel's inner planes held. The barriers use this stack's line-up, HSE06 edges for the channel, and dielectric-dependent PBE0 edges for the vibrating glass. The channel is two mirrored halves, whose backs are capped with hydrogen and face each other across a gap.", "check_against_measurements": {"summary": "Barriers for holes were compared with 18 photoemission values from three groups, mostly of simple oxides on GaN. A change of insulator within one group's values was 0.63 eV off, against 1.03 eV for predicting no change, but among the metal oxides alone it was hardly better than predicting no change. Barriers for electrons failed the same check (1.6 eV off, no better than no change), and oxynitrides, the interface's own dipole and the other properties are unchecked.", "properties": {"barrier for holes": {"bar": "missed, with an error in a change of 0.63 eV, where 0.5 was allowed and predicting no change gives 1.03", "least_change_taken_as_resolved": "0.65 eV"}}, "failed": {"barrier for electrons": "an error in a change of 1.63 eV, against a bar of 0.50 and 1.60 for predicting no change"}}, "known_limit": "Against 12 measured cases on GaN and SiC, ten of this method's conduction edges were within about 0.8 eV, as often high as low. MgO's was about 3 eV too low, and that of an oxide of Al and Ti 1.5 eV too high. So a change in the barrier for electrons between insulators was no better than predicting none.", "caveats": ["By our own rule, a cell is partly crystallised if its cations' strongest Bragg peak is over half a perfect crystal's. Glassy ones have 0.15 to 0.4 of it, and some lie between.", "The hybrid's gaps of these glasses can miss those of real films by about 2 eV either way. Silica's is 9.9 eV against a measured 8.9 (Afanas'ev and Stesmans, 2000), and MgO's barriers on GaN are 2.3 eV for holes and 0.1 for electrons, against a measured 1.2 and 2.8 (Supardan and colleagues, 2019)."], "quench_ps": 13.8, "partly_crystallised": false, "strongest_bragg_peak_of_the_cations": 0.295, "barriers_ev": {"electrons": -0.391, "holes": 1.159}, "r2scan_gap_at_one_k_point_ev": 2.199, "largest_force_left_ev_angstrom": 0.096, "structure_from_learned_potential": {"lattice_angstrom": [[9.228, 5.328, 0.0], [-9.228, 5.328, 0.0], [0.0, 0.0, 45.572]], "sites_fractional": [["Si", 0.0019, 0.5035, 0.6014], ["Si", 0.1692, 0.837, 0.5994], ["Si", 0.9999, 0.0016, 0.6017], ["Si", 0.1679, 0.3388, 0.6031], ["Si", 0.3364, 0.6711, 0.6025], ["Si", 0.3357, 0.1733, 0.6027], ["Si", 0.5027, 0.503, 0.6021], ["Si", 0.6687, 0.8347, 0.6016], ["Si", 0.5026, 0.0044, 0.6019], ["Si", 0.6689, 0.3363, 0.6015], ["Si", 0.8343, 0.6687, 0.6001], ["Si", 0.8382, 0.1737, 0.6021], ["C", 0.1687, 0.6687, 0.5876], ["C", 0.3361, 0.0053, 0.5876], ["C", 0.1673, 0.1704, 0.5884], ["C", 0.3353, 0.5034, 0.5883], ["C", 0.5025, 0.8367, 0.5882], ["C", 0.503, 0.3365, 0.5879], ["C", 0.6684, 0.6693, 0.5872], ["C", 0.834, 0.0039, 0.5883], ["C", 0.6701, 0.1704, 0.5881], ["C", 0.835, 0.5019, 0.5876], ["C", 0.0008, 0.8355, 0.587], ["C", 0.0023, 0.3378, 0.5879], ["Si", 0.1672, 0.6665, 0.5461], ["Si", 0.334, 0.0014, 0.5463], ["Si", 0.167, 0.1676, 0.5468], ["Si", 0.3335, 0.5003, 0.5467], ["Si", 0.5002, 0.8337, 0.5465], ["Si", 0.5002, 0.3336, 0.5464], ["Si", 0.6665, 0.667, 0.546], ["Si", 0.8333, 0.0009, 0.5465], ["Si", 0.6671, 0.1671, 0.5464], ["Si", 0.8334, 0.5, 0.546], ["Si", 0.0001, 0.834, 0.5458], ["Si", 0.0006, 0.3339, 0.5463], ["C", 0.1667, 0.5, 0.5324], ["C", 0.3333, 0.8333, 0.5324], ["C", 0.1667, 1.0, 0.5324], ["C", 0.3333, 0.3333, 0.5324], ["C", 0.5, 0.6667, 0.5324], ["C", 0.5, 0.1667, 0.5324], ["C", 0.6667, 0.5, 0.5324], ["C", 0.8333, 0.8333, 0.5324], ["C", 0.6667, 1.0, 0.5324], ["C", 0.8333, 0.3333, 0.5324], ["C", 0.0, 0.6667, 0.5324], ["C", 0.0, 0.1667, 0.5324], ["Si", 0.1667, 0.5, 0.4908], ["Si", 0.3333, 0.8333, 0.4908], ["Si", 0.1667, 1.0, 0.4908], ["Si", 0.3333, 0.3333, 0.4908], ["Si", 0.5, 0.6667, 0.4908], ["Si", 0.5, 0.1667, 0.4908], ["Si", 0.6667, 0.5, 0.4908], ["Si", 0.8333, 0.8333, 0.4908], ["Si", 0.6667, 1.0, 0.4908], ["Si", 0.8333, 0.3333, 0.4908], ["Si", 0.0, 0.6667, 0.4908], ["Si", 0.0, 0.1667, 0.4908], ["C", 0.1667, 0.6667, 0.477], ["C", 0.3333, 0.0, 0.477], ["C", 0.1667, 0.1667, 0.477], ["C", 0.3333, 0.5, 0.477], ["C", 0.5, 0.8333, 0.477], ["C", 0.5, 0.3333, 0.477], ["C", 0.6667, 0.6667, 0.477], ["C", 0.8333, 0.0, 0.477], ["C", 0.6667, 0.1667, 0.477], ["C", 0.8333, 0.5, 0.477], ["C", 0.0, 0.8333, 0.477], ["C", 0.0, 0.3333, 0.477], ["Si", 0.1667, 0.6667, 0.4356], ["Si", 0.3333, 0.0, 0.4356], ["Si", 0.1667, 0.1667, 0.4356], ["Si", 0.3333, 0.5, 0.4356], ["Si", 0.5, 0.8333, 0.4356], ["Si", 0.5, 0.3333, 0.4356], ["Si", 0.6667, 0.6667, 0.4356], ["Si", 0.8333, 0.0, 0.4356], ["Si", 0.6667, 0.1667, 0.4356], ["Si", 0.8333, 0.5, 0.4356], ["Si", 0.0, 0.8333, 0.4356], ["Si", 0.0, 0.3333, 0.4356], ["C", 1.0, 0.5, 0.4219], ["C", 0.1667, 0.8333, 0.4219], ["C", 0.0, 0.0, 0.4219], ["C", 0.1667, 0.3333, 0.4219], ["C", 0.3333, 0.6667, 0.4219], ["C", 0.3333, 0.1667, 0.4219], ["C", 0.5, 0.5, 0.4219], ["C", 0.6667, 0.8333, 0.4219], ["C", 0.5, 1.0, 0.4219], ["C", 0.6667, 0.3333, 0.4219], ["C", 0.8333, 0.6667, 0.4219], ["C", 0.8333, 0.1667, 0.4219], ["Si", 1.0, 0.5, 0.3803], ["Si", 0.1667, 0.8333, 0.3803], ["Si", 0.0, 0.0, 0.3803], ["Si", 0.1667, 0.3333, 0.3803], ["Si", 0.3333, 0.6667, 0.3803], ["Si", 0.3333, 0.1667, 0.3803], ["Si", 0.5, 0.5, 0.3803], ["Si", 0.6667, 0.8333, 0.3803], ["Si", 0.5, 1.0, 0.3803], ["Si", 0.6667, 0.3333, 0.3803], ["Si", 0.8333, 0.6667, 0.3803], ["Si", 0.8333, 0.1667, 0.3803], ["C", 0.1667, 0.6667, 0.3665], ["C", 0.3333, 0.0, 0.3665], ["C", 0.1667, 0.1667, 0.3665], ["C", 0.3333, 0.5, 0.3665], ["C", 0.5, 0.8333, 0.3665], ["C", 0.5, 0.3333, 0.3665], ["C", 0.6667, 0.6667, 0.3665], ["C", 0.8333, 0.0, 0.3665], ["C", 0.6667, 0.1667, 0.3665], ["C", 0.8333, 0.5, 0.3665], ["C", 0.0, 0.8333, 0.3665], ["C", 0.0, 0.3333, 0.3665], ["H", 0.1667, 0.6667, 0.343], ["H", 0.3333, 0.0, 0.343], ["H", 0.1667, 0.1667, 0.343], ["H", 0.3333, 0.5, 0.343], ["H", 0.5, 0.8333, 0.343], ["H", 0.5, 0.3333, 0.343], ["H", 0.6667, 0.6667, 0.343], ["H", 0.8333, 0.0, 0.343], ["H", 0.6667, 0.1667, 0.343], ["H", 0.8333, 0.5, 0.343], ["H", 0.0, 0.8333, 0.343], ["H", 0.0, 0.3333, 0.343], ["Si", 0.9997, 0.4981, 0.0007], ["Si", 0.1672, 0.8342, 0.9999], ["Si", 0.9999, 0.0009, 0.0005], ["Si", 0.1634, 0.3341, 0.0014], ["Si", 0.3368, 0.673, 0.9962], ["Si", 0.3337, 0.1695, 0.0], ["Si", 0.4992, 0.4992, 0.9983], ["Si", 0.6719, 0.8343, 0.0002], ["Si", 0.5012, 0.0061, 0.001], ["Si", 0.6697, 0.3375, 0.001], ["Si", 0.8349, 0.6678, 0.9996], ["Si", 0.8305, 0.1646, 0.0012], ["C", 0.1686, 0.6674, 0.0125], ["C", 0.3327, 0.0014, 0.014], ["C", 0.1667, 0.168, 0.0137], ["C", 0.3333, 0.5037, 0.0121], ["C", 0.5031, 0.8369, 0.0121], ["C", 0.5009, 0.3347, 0.0134], ["C", 0.6663, 0.6656, 0.0135], ["C", 0.8348, 0.9998, 0.0148], ["C", 0.6667, 0.1698, 0.0146], ["C", 0.8353, 0.5025, 0.0143], ["C", 0.0015, 0.8356, 0.0135], ["C", 0.9981, 0.333, 0.015], ["Si", 0.1676, 0.6668, 0.0547], ["Si", 0.3331, 0.0002, 0.0554], ["Si", 0.1665, 0.1667, 0.0554], ["Si", 0.3336, 0.5015, 0.0544], ["Si", 0.5002, 0.8334, 0.0546], ["Si", 0.5002, 0.3338, 0.0551], ["Si", 0.6664, 0.6662, 0.0549], ["Si", 0.8336, 0.9996, 0.0557], ["Si", 0.6666, 0.1672, 0.0557], ["Si", 0.8336, 0.5005, 0.0555], ["Si", 0.0001, 0.8337, 0.0551], ["Si", 0.9997, 0.3335, 0.0558], ["C", 0.1667, 0.5, 0.0689], ["C", 0.3333, 0.8333, 0.0689], ["C", 0.1667, 1.0, 0.0689], ["C", 0.3333, 0.3333, 0.0689], ["C", 0.5, 0.6667, 0.0689], ["C", 0.5, 0.1667, 0.0689], ["C", 0.6667, 0.5, 0.0689], ["C", 0.8333, 0.8333, 0.0689], ["C", 0.6667, 1.0, 0.0689], ["C", 0.8333, 0.3333, 0.0689], ["C", 0.0, 0.6667, 0.0689], ["C", 0.0, 0.1667, 0.0689], ["Si", 0.1667, 0.5, 0.1105], ["Si", 0.3333, 0.8333, 0.1105], ["Si", 0.1667, 1.0, 0.1105], ["Si", 0.3333, 0.3333, 0.1105], ["Si", 0.5, 0.6667, 0.1105], ["Si", 0.5, 0.1667, 0.1105], ["Si", 0.6667, 0.5, 0.1105], ["Si", 0.8333, 0.8333, 0.1105], ["Si", 0.6667, 1.0, 0.1105], ["Si", 0.8333, 0.3333, 0.1105], ["Si", 0.0, 0.6667, 0.1105], ["Si", 0.0, 0.1667, 0.1105], ["C", 0.1667, 0.6667, 0.1243], ["C", 0.3333, 0.0, 0.1243], ["C", 0.1667, 0.1667, 0.1243], ["C", 0.3333, 0.5, 0.1243], ["C", 0.5, 0.8333, 0.1243], ["C", 0.5, 0.3333, 0.1243], ["C", 0.6667, 0.6667, 0.1243], ["C", 0.8333, 0.0, 0.1243], ["C", 0.6667, 0.1667, 0.1243], ["C", 0.8333, 0.5, 0.1243], ["C", 0.0, 0.8333, 0.1243], ["C", 0.0, 0.3333, 0.1243], ["Si", 0.1667, 0.6667, 0.1658], ["Si", 0.3333, 0.0, 0.1658], ["Si", 0.1667, 0.1667, 0.1658], ["Si", 0.3333, 0.5, 0.1658], ["Si", 0.5, 0.8333, 0.1658], ["Si", 0.5, 0.3333, 0.1658], ["Si", 0.6667, 0.6667, 0.1658], ["Si", 0.8333, 0.0, 0.1658], ["Si", 0.6667, 0.1667, 0.1658], ["Si", 0.8333, 0.5, 0.1658], ["Si", 0.0, 0.8333, 0.1658], ["Si", 0.0, 0.3333, 0.1658], ["C", 1.0, 0.5, 0.1794], ["C", 0.1667, 0.8333, 0.1794], ["C", 0.0, 0.0, 0.1794], ["C", 0.1667, 0.3333, 0.1794], ["C", 0.3333, 0.6667, 0.1794], ["C", 0.3333, 0.1667, 0.1794], ["C", 0.5, 0.5, 0.1794], ["C", 0.6667, 0.8333, 0.1794], ["C", 0.5, 1.0, 0.1794], ["C", 0.6667, 0.3333, 0.1794], ["C", 0.8333, 0.6667, 0.1794], ["C", 0.8333, 0.1667, 0.1794], ["Si", 1.0, 0.5, 0.221], ["Si", 0.1667, 0.8333, 0.221], ["Si", 0.0, 0.0, 0.221], ["Si", 0.1667, 0.3333, 0.221], ["Si", 0.3333, 0.6667, 0.221], ["Si", 0.3333, 0.1667, 0.221], ["Si", 0.5, 0.5, 0.221], ["Si", 0.6667, 0.8333, 0.221], ["Si", 0.5, 1.0, 0.221], ["Si", 0.6667, 0.3333, 0.221], ["Si", 0.8333, 0.6667, 0.221], ["Si", 0.8333, 0.1667, 0.221], ["C", 0.1667, 0.6667, 0.2348], ["C", 0.3333, 0.0, 0.2348], ["C", 0.1667, 0.1667, 0.2348], ["C", 0.3333, 0.5, 0.2348], ["C", 0.5, 0.8333, 0.2348], ["C", 0.5, 0.3333, 0.2348], ["C", 0.6667, 0.6667, 0.2348], ["C", 0.8333, 0.0, 0.2348], ["C", 0.6667, 0.1667, 0.2348], ["C", 0.8333, 0.5, 0.2348], ["C", 0.0, 0.8333, 0.2348], ["C", 0.0, 0.3333, 0.2348], ["H", 0.1667, 0.6667, 0.2583], ["H", 0.3333, 0.0, 0.2583], ["H", 0.1667, 0.1667, 0.2583], ["H", 0.3333, 0.5, 0.2583], ["H", 0.5, 0.8333, 0.2583], ["H", 0.5, 0.3333, 0.2583], ["H", 0.6667, 0.6667, 0.2583], ["H", 0.8333, 0.0, 0.2583], ["H", 0.6667, 0.1667, 0.2583], ["H", 0.8333, 0.5, 0.2583], ["H", 0.0, 0.8333, 0.2583], ["H", 0.0, 0.3333, 0.2583], ["Ga", 0.0103, 0.0647, 0.7224], ["Ga", 0.5156, 0.7064, 0.7244], ["Al", 0.9084, 0.3026, 0.837], ["O", 0.1465, 0.1831, 0.8609], ["Ga", 0.4998, 0.8469, 0.6633], ["N", 0.679, 0.0091, 0.6838], ["O", 0.3415, 0.5361, 0.7365], ["O", 0.6866, 0.7332, 0.7396], ["O", 0.3582, 0.3596, 0.6878], ["O", 0.5031, 0.0303, 0.9644], ["N", 0.8221, 0.1516, 0.9643], ["O", 0.8511, 0.3515, 0.6856], ["Ga", 0.6507, 0.1522, 0.7817], ["Al", 0.9795, 0.156, 0.9477], ["Ga", 0.0102, 0.2382, 0.7685], ["Al", 0.9828, 0.5122, 0.8838], ["Ga", 0.0279, 0.6992, 0.7651], ["O", 0.7048, 0.614, 0.8644], ["O", 0.822, 0.803, 0.6828], ["O", 0.0134, 0.6147, 0.8012], ["Ga", 0.4083, 0.1115, 0.8323], ["N", 0.9938, 0.9951, 0.6394], ["Ga", 0.6717, 0.785, 0.8859], ["N", 0.8666, 0.8573, 0.9021], ["Ga", 0.6787, 0.1727, 0.9471], ["O", 0.4913, 0.4866, 0.9633], ["Ga", 0.1756, 0.6748, 0.6617], ["O", 0.0161, 0.3984, 0.7451], ["Ga", 0.5115, 0.2005, 0.7248], ["O", 0.1789, 0.9878, 0.6822], ["O", 0.5484, 0.6523, 0.914], ["N", 0.0722, 0.3416, 0.8056], ["Ga", 0.7082, 0.4069, 0.8255], ["O", 0.6766, 0.3398, 0.6385], ["Al", 0.4589, 0.4706, 0.9259], ["Ga", 0.7994, 0.1208, 0.896], ["O", 0.8072, 0.823, 0.794], ["O", 0.2894, 0.6908, 0.8185], ["N", 0.3166, 0.9227, 0.9116], ["O", 0.7755, 0.2929, 0.8078], ["O", 0.0121, 0.889, 0.7268], ["O", 0.3366, 0.7429, 0.8729], ["O", 0.8324, 0.4872, 0.9091], ["Ga", 0.8467, 0.8158, 0.9421], ["O", 0.3293, 0.1681, 0.9641], ["O", 0.8467, 0.1892, 0.639], ["N", 0.3428, 0.4526, 0.8505], ["O", 0.5136, 0.6808, 0.6841], ["O", 0.8241, 0.396, 0.8594], ["Ga", 0.1771, 0.5562, 0.7273], ["O", 0.9906, 0.4902, 0.9643], ["N", 0.8305, 0.1142, 0.8542], ["O", 0.1799, 0.8455, 0.9637], ["O", 0.1687, 0.8369, 0.6357], ["Al", 0.6639, 0.6624, 0.6615], ["Ga", 0.4663, 0.9356, 0.8879], ["O", 0.9989, 0.5067, 0.6382], ["N", 0.6277, 0.9287, 0.9058], ["O", 0.4457, 0.0552, 0.7879], ["O", 0.6974, 0.5499, 0.8088], ["O", 0.5203, 0.2024, 0.6846], ["N", 0.8734, 0.5828, 0.7391], ["O", 0.2319, 0.9524, 0.839], ["O", 0.6857, 0.8297, 0.9638], ["N", 0.0154, 0.1622, 0.687], ["Ga", 0.1266, 0.5364, 0.8033], ["O", 0.3197, 0.8443, 0.6846], ["N", 0.3371, 0.6757, 0.6407], ["O", 0.515, 0.0156, 0.8499], ["O", 0.6816, 0.0063, 0.7959], ["Ga", 0.343, 0.5069, 0.6581], ["Ga", 0.9087, 0.7458, 0.8768], ["Ga", 0.671, 0.1679, 0.6625], ["Ga", 0.4017, 0.6516, 0.8462], ["O", 0.1118, 0.5738, 0.9145], ["O", 0.0329, 0.0897, 0.8092], ["Ga", 0.7241, 0.8925, 0.7678], ["Ga", 0.3415, 0.0151, 0.6586], ["Ga", 0.1665, 0.3426, 0.8814], ["N", 0.6824, 0.212, 0.7409], ["N", 0.5058, 0.0111, 0.6398], ["N", 0.3406, 0.1831, 0.6407], ["N", 0.9938, 0.2413, 0.912], ["Al", 0.0127, 0.3316, 0.6684], ["O", 0.6711, 0.8263, 0.6382], ["O", 0.1524, 0.5089, 0.6872], ["O", 0.1626, 0.2091, 0.7484], ["N", 0.1636, 0.3444, 0.6412], ["O", 0.3391, 0.0226, 0.7361], ["N", 0.345, 0.6873, 0.9578], ["O", 0.2794, 0.4215, 0.9152], ["Ga", 0.5308, 0.7861, 0.9379], ["O", 0.832, 0.6663, 0.6367], ["O", 0.53, 0.3873, 0.903], ["Ga", 0.1803, 0.8675, 0.7128], ["Ga", 0.1282, 0.4336, 0.9351], ["N", 0.5453, 0.8761, 0.7449], ["Al", 0.6688, 0.346, 0.8876], ["O", 0.6766, 0.5102, 0.6816], ["Al", 0.9958, 0.9135, 0.8033], ["O", 0.6685, 0.1984, 0.9073], ["O", 0.038, 0.6854, 0.8683], ["Ga", 0.2928, 0.1108, 0.7709], ["N", 0.8655, 0.0676, 0.7476], ["Al", 0.5027, 0.3504, 0.6637], ["Ga", 0.2362, 0.7467, 0.9329], ["O", 0.6904, 0.3445, 0.964], ["Ga", 0.163, 0.1708, 0.6588], ["O", 0.9228, 0.8523, 0.8415], ["Al", 0.8451, 0.5083, 0.9473], ["O", 0.1347, 0.3128, 0.9655], ["Ga", 0.2136, 0.2824, 0.8226], ["N", 0.5471, 0.2905, 0.8511], ["N", 0.2, 0.7346, 0.7429], ["O", 0.0622, 0.4241, 0.8622], ["Ga", 0.829, 0.712, 0.7205], ["O", 0.988, 0.0028, 0.9632], ["Ga", 0.8475, 0.4014, 0.7301], ["Ga", 0.8407, 0.5084, 0.6644], ["N", 0.5095, 0.5067, 0.6397], ["Ga", 0.3301, 0.0247, 0.9443], ["Ga", 0.8446, 0.0017, 0.6658], ["Ga", 0.3282, 0.357, 0.7277], ["Al", 0.7261, 0.7065, 0.8265], ["Ga", 0.6517, 0.972, 0.8354], ["N", 0.6093, 0.7792, 0.8444], ["O", 0.0129, 0.6847, 0.6799], ["Ga", 0.7025, 0.0515, 0.7242], ["Ga", 0.0028, 0.8406, 0.6601], ["N", 0.8438, 0.6645, 0.9624], ["O", 0.1192, 0.9066, 0.7796], ["Ga", 0.9648, 0.0492, 0.8489], ["Ga", 0.219, 0.7832, 0.8476], ["Ga", 0.5008, 0.4326, 0.8623], ["O", 0.327, 0.2116, 0.806], ["O", 0.4386, 0.2934, 0.7468], ["Ga", 0.3841, 0.8886, 0.7573]]}, "structure_after_r2scan": {"lattice_angstrom": [[9.228, 5.328, 0.0], [-9.228, 5.328, 0.0], [0.0, 0.0, 45.572]], "sites_fractional": [["Si", 0.0002, 0.5011, 0.6011], ["Si", 0.1676, 0.8342, 0.5994], ["Si", 0.9987, 0.9987, 0.6016], ["Si", 0.1663, 0.3354, 0.603], ["Si", 0.3348, 0.6679, 0.6023], ["Si", 0.3344, 0.1697, 0.6025], ["Si", 0.5015, 0.4998, 0.602], ["Si", 0.6672, 0.8316, 0.6013], ["Si", 0.5013, 0.0015, 0.6019], ["Si", 0.6675, 0.334, 0.6014], ["Si", 0.833, 0.6661, 0.5999], ["Si", 0.8368, 0.171, 0.602], ["C", 0.1675, 0.6665, 0.5875], ["C", 0.3349, 0.0024, 0.5876], ["C", 0.1663, 0.1678, 0.5884], ["C", 0.3342, 0.5005, 0.5882], ["C", 0.5013, 0.8342, 0.5881], ["C", 0.5017, 0.3337, 0.5878], ["C", 0.6672, 0.6667, 0.5871], ["C", 0.8328, 0.0015, 0.5883], ["C", 0.6689, 0.1682, 0.5882], ["C", 0.8336, 0.4996, 0.5875], ["C", 0.9998, 0.8331, 0.587], ["C", 0.0012, 0.3354, 0.5879], ["Si", 0.1669, 0.6661, 0.5461], ["Si", 0.3338, 0.0009, 0.5462], ["Si", 0.1668, 0.1671, 0.5467], ["Si", 0.3333, 0.4998, 0.5467], ["Si", 0.5001, 0.8333, 0.5465], ["Si", 0.5001, 0.3332, 0.5464], ["Si", 0.6663, 0.6665, 0.546], ["Si", 0.8331, 0.0005, 0.5465], ["Si", 0.667, 0.1668, 0.5464], ["Si", 0.8331, 0.4996, 0.546], ["Si", 0.9999, 0.8335, 0.5458], ["Si", 0.0004, 0.3336, 0.5463], ["C", 0.1667, 0.5, 0.5324], ["C", 0.3333, 0.8333, 0.5324], ["C", 0.1667, 1.0, 0.5324], ["C", 0.3333, 0.3333, 0.5324], ["C", 0.5, 0.6667, 0.5324], ["C", 0.5, 0.1667, 0.5324], ["C", 0.6667, 0.5, 0.5324], ["C", 0.8333, 0.8333, 0.5324], ["C", 0.6667, 1.0, 0.5324], ["C", 0.8333, 0.3333, 0.5324], ["C", 0.0, 0.6667, 0.5324], ["C", 0.0, 0.1667, 0.5324], ["Si", 0.1667, 0.5, 0.4908], ["Si", 0.3333, 0.8333, 0.4908], ["Si", 0.1667, 1.0, 0.4908], ["Si", 0.3333, 0.3333, 0.4908], ["Si", 0.5, 0.6667, 0.4908], ["Si", 0.5, 0.1667, 0.4908], ["Si", 0.6667, 0.5, 0.4908], ["Si", 0.8333, 0.8333, 0.4908], ["Si", 0.6667, 1.0, 0.4908], ["Si", 0.8333, 0.3333, 0.4908], ["Si", 0.0, 0.6667, 0.4908], ["Si", 0.0, 0.1667, 0.4908], ["C", 0.1667, 0.6667, 0.477], ["C", 0.3333, 0.0, 0.477], ["C", 0.1667, 0.1667, 0.477], ["C", 0.3333, 0.5, 0.477], ["C", 0.5, 0.8333, 0.477], ["C", 0.5, 0.3333, 0.477], ["C", 0.6667, 0.6667, 0.477], ["C", 0.8333, 0.0, 0.477], ["C", 0.6667, 0.1667, 0.477], ["C", 0.8333, 0.5, 0.477], ["C", 0.0, 0.8333, 0.477], ["C", 0.0, 0.3333, 0.477], ["Si", 0.1667, 0.6667, 0.4356], ["Si", 0.3333, 0.0, 0.4356], ["Si", 0.1667, 0.1667, 0.4356], ["Si", 0.3333, 0.5, 0.4356], ["Si", 0.5, 0.8333, 0.4356], ["Si", 0.5, 0.3333, 0.4356], ["Si", 0.6667, 0.6667, 0.4356], ["Si", 0.8333, 0.0, 0.4356], ["Si", 0.6667, 0.1667, 0.4356], ["Si", 0.8333, 0.5, 0.4356], ["Si", 0.0, 0.8333, 0.4356], ["Si", 0.0, 0.3333, 0.4356], ["C", 1.0, 0.5, 0.4219], ["C", 0.1667, 0.8333, 0.4219], ["C", 0.0, 0.0, 0.4219], ["C", 0.1667, 0.3333, 0.4219], ["C", 0.3333, 0.6667, 0.4219], ["C", 0.3333, 0.1667, 0.4219], ["C", 0.5, 0.5, 0.4219], ["C", 0.6667, 0.8333, 0.4219], ["C", 0.5, 1.0, 0.4219], ["C", 0.6667, 0.3333, 0.4219], ["C", 0.8333, 0.6667, 0.4219], ["C", 0.8333, 0.1667, 0.4219], ["Si", 1.0, 0.5, 0.3803], ["Si", 0.1667, 0.8333, 0.3803], ["Si", 0.0, 0.0, 0.3803], ["Si", 0.1667, 0.3333, 0.3803], ["Si", 0.3333, 0.6667, 0.3803], ["Si", 0.3333, 0.1667, 0.3803], ["Si", 0.5, 0.5, 0.3803], ["Si", 0.6667, 0.8333, 0.3803], ["Si", 0.5, 1.0, 0.3803], ["Si", 0.6667, 0.3333, 0.3803], ["Si", 0.8333, 0.6667, 0.3803], ["Si", 0.8333, 0.1667, 0.3803], ["C", 0.1667, 0.6667, 0.3665], ["C", 0.3333, 0.0, 0.3665], ["C", 0.1667, 0.1667, 0.3665], ["C", 0.3333, 0.5, 0.3665], ["C", 0.5, 0.8333, 0.3665], ["C", 0.5, 0.3333, 0.3665], ["C", 0.6667, 0.6667, 0.3665], ["C", 0.8333, 0.0, 0.3665], ["C", 0.6667, 0.1667, 0.3665], ["C", 0.8333, 0.5, 0.3665], ["C", 0.0, 0.8333, 0.3665], ["C", 0.0, 0.3333, 0.3665], ["H", 0.1667, 0.6667, 0.343], ["H", 0.3333, 0.0, 0.343], ["H", 0.1667, 0.1667, 0.343], ["H", 0.3333, 0.5, 0.343], ["H", 0.5, 0.8333, 0.343], ["H", 0.5, 0.3333, 0.343], ["H", 0.6667, 0.6667, 0.343], ["H", 0.8333, 0.0, 0.343], ["H", 0.6667, 0.1667, 0.343], ["H", 0.8333, 0.5, 0.343], ["H", 0.0, 0.8333, 0.343], ["H", 0.0, 0.3333, 0.343], ["Si", 0.9972, 0.4972, 0.0009], ["Si", 0.1658, 0.8311, 0.9998], ["Si", 0.9975, 0.9983, 0.9999], ["Si", 0.1609, 0.331, 0.0015], ["Si", 0.3331, 0.6666, 0.9971], ["Si", 0.332, 0.1659, 0.9993], ["Si", 0.497, 0.4949, 0.9984], ["Si", 0.6697, 0.8312, 0.9997], ["Si", 0.4997, 0.0033, 0.0008], ["Si", 0.6679, 0.3342, 0.0009], ["Si", 0.8327, 0.6646, 0.9989], ["Si", 0.8291, 0.1626, 0.0012], ["C", 0.1674, 0.6654, 0.0129], ["C", 0.3312, 0.9988, 0.0138], ["C", 0.1652, 0.1654, 0.0132], ["C", 0.3316, 0.4997, 0.0123], ["C", 0.5005, 0.8334, 0.0116], ["C", 0.499, 0.3312, 0.0132], ["C", 0.6642, 0.6629, 0.0131], ["C", 0.8327, 0.9969, 0.0145], ["C", 0.6648, 0.1668, 0.0146], ["C", 0.8324, 0.4999, 0.0144], ["C", 0.9998, 0.833, 0.0129], ["C", 0.9968, 0.3315, 0.015], ["Si", 0.1673, 0.6664, 0.0548], ["Si", 0.3329, 1.0, 0.0552], ["Si", 0.1662, 0.166, 0.0551], ["Si", 0.3331, 0.5005, 0.0546], ["Si", 0.4998, 0.8329, 0.0545], ["Si", 0.5, 0.333, 0.0549], ["Si", 0.6662, 0.6656, 0.0547], ["Si", 0.8333, 0.999, 0.0555], ["Si", 0.6663, 0.1669, 0.0557], ["Si", 0.8329, 0.5001, 0.0554], ["Si", 0.9998, 0.8334, 0.0548], ["Si", 0.9992, 0.3331, 0.0557], ["C", 0.1667, 0.5, 0.0689], ["C", 0.3333, 0.8333, 0.0689], ["C", 0.1667, 1.0, 0.0689], ["C", 0.3333, 0.3333, 0.0689], ["C", 0.5, 0.6667, 0.0689], ["C", 0.5, 0.1667, 0.0689], ["C", 0.6667, 0.5, 0.0689], ["C", 0.8333, 0.8333, 0.0689], ["C", 0.6667, 1.0, 0.0689], ["C", 0.8333, 0.3333, 0.0689], ["C", 0.0, 0.6667, 0.0689], ["C", 0.0, 0.1667, 0.0689], ["Si", 0.1667, 0.5, 0.1105], ["Si", 0.3333, 0.8333, 0.1105], ["Si", 0.1667, 1.0, 0.1105], ["Si", 0.3333, 0.3333, 0.1105], ["Si", 0.5, 0.6667, 0.1105], ["Si", 0.5, 0.1667, 0.1105], ["Si", 0.6667, 0.5, 0.1105], ["Si", 0.8333, 0.8333, 0.1105], ["Si", 0.6667, 1.0, 0.1105], ["Si", 0.8333, 0.3333, 0.1105], ["Si", 0.0, 0.6667, 0.1105], ["Si", 0.0, 0.1667, 0.1105], ["C", 0.1667, 0.6667, 0.1243], ["C", 0.3333, 0.0, 0.1243], ["C", 0.1667, 0.1667, 0.1243], ["C", 0.3333, 0.5, 0.1243], ["C", 0.5, 0.8333, 0.1243], ["C", 0.5, 0.3333, 0.1243], ["C", 0.6667, 0.6667, 0.1243], ["C", 0.8333, 0.0, 0.1243], ["C", 0.6667, 0.1667, 0.1243], ["C", 0.8333, 0.5, 0.1243], ["C", 0.0, 0.8333, 0.1243], ["C", 0.0, 0.3333, 0.1243], ["Si", 0.1667, 0.6667, 0.1658], ["Si", 0.3333, 0.0, 0.1658], ["Si", 0.1667, 0.1667, 0.1658], ["Si", 0.3333, 0.5, 0.1658], ["Si", 0.5, 0.8333, 0.1658], ["Si", 0.5, 0.3333, 0.1658], ["Si", 0.6667, 0.6667, 0.1658], ["Si", 0.8333, 0.0, 0.1658], ["Si", 0.6667, 0.1667, 0.1658], ["Si", 0.8333, 0.5, 0.1658], ["Si", 0.0, 0.8333, 0.1658], ["Si", 0.0, 0.3333, 0.1658], ["C", 1.0, 0.5, 0.1794], ["C", 0.1667, 0.8333, 0.1794], ["C", 0.0, 0.0, 0.1794], ["C", 0.1667, 0.3333, 0.1794], ["C", 0.3333, 0.6667, 0.1794], ["C", 0.3333, 0.1667, 0.1794], ["C", 0.5, 0.5, 0.1794], ["C", 0.6667, 0.8333, 0.1794], ["C", 0.5, 1.0, 0.1794], ["C", 0.6667, 0.3333, 0.1794], ["C", 0.8333, 0.6667, 0.1794], ["C", 0.8333, 0.1667, 0.1794], ["Si", 1.0, 0.5, 0.221], ["Si", 0.1667, 0.8333, 0.221], ["Si", 0.0, 0.0, 0.221], ["Si", 0.1667, 0.3333, 0.221], ["Si", 0.3333, 0.6667, 0.221], ["Si", 0.3333, 0.1667, 0.221], ["Si", 0.5, 0.5, 0.221], ["Si", 0.6667, 0.8333, 0.221], ["Si", 0.5, 1.0, 0.221], ["Si", 0.6667, 0.3333, 0.221], ["Si", 0.8333, 0.6667, 0.221], ["Si", 0.8333, 0.1667, 0.221], ["C", 0.1667, 0.6667, 0.2348], ["C", 0.3333, 0.0, 0.2348], ["C", 0.1667, 0.1667, 0.2348], ["C", 0.3333, 0.5, 0.2348], ["C", 0.5, 0.8333, 0.2348], ["C", 0.5, 0.3333, 0.2348], ["C", 0.6667, 0.6667, 0.2348], ["C", 0.8333, 0.0, 0.2348], ["C", 0.6667, 0.1667, 0.2348], ["C", 0.8333, 0.5, 0.2348], ["C", 0.0, 0.8333, 0.2348], ["C", 0.0, 0.3333, 0.2348], ["H", 0.1667, 0.6667, 0.2583], ["H", 0.3333, 0.0, 0.2583], ["H", 0.1667, 0.1667, 0.2583], ["H", 0.3333, 0.5, 0.2583], ["H", 0.5, 0.8333, 0.2583], ["H", 0.5, 0.3333, 0.2583], ["H", 0.6667, 0.6667, 0.2583], ["H", 0.8333, 0.0, 0.2583], ["H", 0.6667, 0.1667, 0.2583], ["H", 0.8333, 0.5, 0.2583], ["H", 0.0, 0.8333, 0.2583], ["H", 0.0, 0.3333, 0.2583], ["Ga", 0.0059, 0.0463, 0.7216], ["Ga", 0.5091, 0.6885, 0.7242], ["Al", 0.9003, 0.2726, 0.8373], ["O", 0.139, 0.1547, 0.862], ["Ga", 0.4976, 0.84, 0.6628], ["N", 0.6767, 0.9997, 0.6834], ["O", 0.3355, 0.518, 0.7362], ["O", 0.6798, 0.7116, 0.7388], ["O", 0.3556, 0.3483, 0.6877], ["O", 0.502, 0.0251, 0.9641], ["N", 0.8217, 0.1504, 0.9644], ["O", 0.8477, 0.3412, 0.6852], ["Ga", 0.6463, 0.128, 0.7816], ["Al", 0.98, 0.1609, 0.9472], ["Ga", 0.0035, 0.2166, 0.7681], ["Al", 0.98, 0.4832, 0.8849], ["Ga", 0.0238, 0.6808, 0.7647], ["O", 0.6953, 0.5816, 0.8638], ["O", 0.8196, 0.7972, 0.6825], ["O", 0.0082, 0.5931, 0.8006], ["Ga", 0.4006, 0.0833, 0.8313], ["N", 0.9928, 0.9905, 0.6394], ["Ga", 0.6608, 0.7574, 0.8848], ["N", 0.8568, 0.8308, 0.9004], ["Ga", 0.6793, 0.1686, 0.9468], ["O", 0.4831, 0.478, 0.9633], ["Ga", 0.173, 0.6669, 0.6613], ["O", 0.0121, 0.3787, 0.7447], ["Ga", 0.5079, 0.1843, 0.7251], ["O", 0.1766, 0.9807, 0.6825], ["O", 0.5401, 0.6276, 0.9138], ["N", 0.0619, 0.3137, 0.8056], ["Ga", 0.7015, 0.3799, 0.8259], ["O", 0.673, 0.3366, 0.6386], ["Al", 0.462, 0.4466, 0.9257], ["Ga", 0.7883, 0.0884, 0.8954], ["O", 0.8018, 0.7967, 0.7936], ["O", 0.2781, 0.6594, 0.8185], ["N", 0.3143, 0.9111, 0.9112], ["O", 0.77, 0.267, 0.808], ["O", 0.0058, 0.8697, 0.726], ["O", 0.329, 0.7183, 0.8726], ["O", 0.8315, 0.4673, 0.9095], ["Ga", 0.8482, 0.814, 0.9412], ["O", 0.3286, 0.1611, 0.9632], ["O", 0.8454, 0.1849, 0.639], ["N", 0.3342, 0.4237, 0.8502], ["O", 0.5088, 0.6699, 0.6837], ["O", 0.8171, 0.3689, 0.8598], ["Ga", 0.1722, 0.5395, 0.7271], ["O", 0.9899, 0.497, 0.9652], ["N", 0.8206, 0.0824, 0.8536], ["O", 0.1812, 0.8397, 0.9634], ["O", 0.1667, 0.833, 0.6357], ["Al", 0.6629, 0.6573, 0.661], ["Ga", 0.4565, 0.912, 0.8867], ["O", 0.997, 0.5038, 0.6379], ["N", 0.6153, 0.9007, 0.9044], ["O", 0.4417, 0.0331, 0.7877], ["O", 0.6886, 0.5202, 0.8081], ["O", 0.5195, 0.1949, 0.6848], ["N", 0.8719, 0.5652, 0.738], ["O", 0.2237, 0.9236, 0.8383], ["O", 0.6809, 0.8234, 0.9632], ["N", 0.0135, 0.1536, 0.6873], ["Ga", 0.1147, 0.5074, 0.803], ["O", 0.3159, 0.8358, 0.6843], ["N", 0.3348, 0.67, 0.6406], ["O", 0.5077, 0.9883, 0.8487], ["O", 0.675, 0.9797, 0.7951], ["Ga", 0.3418, 0.5016, 0.6583], ["Ga", 0.8952, 0.7099, 0.8765], ["Ga", 0.6692, 0.1597, 0.6627], ["Ga", 0.3905, 0.6211, 0.8462], ["O", 0.117, 0.5533, 0.915], ["O", 0.0255, 0.0617, 0.811], ["Ga", 0.7222, 0.8701, 0.7673], ["Ga", 0.3394, 0.0094, 0.6587], ["Ga", 0.1437, 0.3039, 0.8839], ["N", 0.6781, 0.1934, 0.741], ["N", 0.5038, 0.0059, 0.6399], ["N", 0.3395, 0.1773, 0.6407], ["N", 0.9773, 0.2036, 0.9098], ["Al", 0.0101, 0.3216, 0.6683], ["O", 0.6671, 0.8193, 0.6379], ["O", 0.1487, 0.4993, 0.6868], ["O", 0.1586, 0.1883, 0.7481], ["N", 0.1621, 0.3385, 0.6413], ["O", 0.3348, 0.0066, 0.7361], ["N", 0.3347, 0.6666, 0.9571], ["O", 0.2802, 0.3921, 0.915], ["Ga", 0.5268, 0.7664, 0.9368], ["O", 0.8297, 0.6623, 0.6365], ["O", 0.5289, 0.362, 0.9031], ["Ga", 0.175, 0.8521, 0.7124], ["Ga", 0.2016, 0.4747, 0.939], ["N", 0.5397, 0.858, 0.7441], ["Al", 0.665, 0.3218, 0.8871], ["O", 0.6784, 0.5073, 0.6818], ["Al", 0.9898, 0.8878, 0.804], ["O", 0.6616, 0.1745, 0.907], ["O", 0.0312, 0.6562, 0.8689], ["Ga", 0.2832, 0.0916, 0.7702], ["N", 0.8604, 0.0461, 0.747], ["Al", 0.5021, 0.3431, 0.6635], ["Ga", 0.2221, 0.7366, 0.932], ["O", 0.6877, 0.3393, 0.9639], ["Ga", 0.1628, 0.1655, 0.659], ["O", 0.9128, 0.8187, 0.8413], ["Al", 0.8435, 0.5021, 0.9473], ["O", 0.1349, 0.3166, 0.9652], ["Ga", 0.2029, 0.2533, 0.8237], ["N", 0.5385, 0.2615, 0.8509], ["N", 0.1957, 0.7176, 0.7424], ["O", 0.0546, 0.3951, 0.8624], ["Ga", 0.8221, 0.6908, 0.7194], ["O", 0.9851, 0.0017, 0.9627], ["Ga", 0.8431, 0.3823, 0.7299], ["Ga", 0.8395, 0.5015, 0.664], ["N", 0.5077, 0.5003, 0.6397], ["Ga", 0.3324, 0.0172, 0.9438], ["Ga", 0.8432, 0.9939, 0.6659], ["Ga", 0.3242, 0.3397, 0.7277], ["Al", 0.7186, 0.6776, 0.8258], ["Ga", 0.6436, 0.9425, 0.8345], ["N", 0.5995, 0.7488, 0.8435], ["O", 0.011, 0.6781, 0.6797], ["Ga", 0.6963, 0.0322, 0.7241], ["Ga", 0.0018, 0.8356, 0.6598], ["N", 0.8397, 0.6597, 0.9615], ["O", 0.1116, 0.8852, 0.7791], ["Ga", 0.9566, 0.0164, 0.8509], ["Ga", 0.2081, 0.7533, 0.8469], ["Ga", 0.4896, 0.4017, 0.8617], ["O", 0.318, 0.1852, 0.8059], ["O", 0.4348, 0.2774, 0.7468], ["Ga", 0.3788, 0.8706, 0.7571]]}, "definitions": "The barrier for holes is the channel's valence edge less the insulator's, and that for electrons is the insulator's conduction edge less the channel's. By our own rule, the glass's valence edge passes over one filled level for every 20 anions, which in oxides usually puts it 0.2 to 0.7 eV under the highest, and with nitrogen can put it further. Its conduction edge passes over up to as many empty levels that are spread over fewer than ten atoms.", "run_times": ["r²SCAN and HSE06 on the channel's crystal (8 atoms): 8 s on 16 vCPUs (Intel Xeon).", "melt, quench and vibrations of the glass with PET-MAD, 6 runs (129 atoms): 1,604 to 1,886 s each on 4 vCPUs (Intel Xeon).", "r²SCAN relaxation of the glass in the DFT code, 6 runs (129 atoms): 150 to 509 s each on 16 vCPUs (Intel Xeon).", "levels of the glass in the DFT code, once with HSE06 and twice with dielectric-dependent PBE0, 6 runs (129 atoms): 658 to 970 s each on 16 vCPUs (Intel Xeon).", "melt and quench of the insulator on the channel with PET-MAD, 10 runs (305 atoms): 667 to 1,533 s each on 16 vCPUs (AMD EPYC, Intel Xeon).", "r²SCAN relaxation of the stack in the DFT code, 10 runs (401 atoms): 176 to 958 s each on 16 vCPUs (Intel Xeon)."]}